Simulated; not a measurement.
{"fragment": "CC(O)O", "formula": "C2O2", "face": "Rh(100)", "about": "Part of a network of reactions for the thermal atomic layer deposition of Rh on itself. The slab was cut from the crystal at rev-vdW-DF2's lattice (a = 3.811 Å), and is 7.6 Å thick, with its lowest 60% of atoms held. In rev-vdW-DF2 its surface energy is 14% above that of the lowest face that was tried, (111). In rev-vdW-DF2's tests of this slab with Cl, CO and an adatom, a finer k-mesh than the energies' moved an energy of adsorption by up to 0.01 eV (0.6%), a wider cell (where the site was the same) by 0.007 eV (0.4%), and more held layers by 0.02 eV (1.1%), where the percentages are of those energies' mean size.", "method": "Plane-wave PAW DFT. rev-vdW-DF2 made the structures and vibrations, from starts that learned potentials proposed, and r²SCAN+rVV10, optB88-vdW and RPBE are single points on those structures. optB88-vdW is close kin to rev-vdW-DF2, so their agreement shows little, and RPBE has no dispersion, so it binds large fragments too weakly. A star marks what is adsorbed. Each fragment is alone in its cell on a clean face, where a film that grows is crowded and rough. Energies are electronic, with no zero-point energy unless they say so. The slab is Rh80, with its lowest 48 atoms held, in a cell of 1.16 nm² by 25 Å, with a dipole correction. Its k-mesh is 2×2 shifted for structures and 3×3 for energies, which are extrapolated from a Gaussian smearing of 0.2 eV. Each energy had a search for lower electronic states. rev-vdW-DF2's also tested for a magnet, and the other methods have spin only where it found one. Free molecules and solids were relaxed in rev-vdW-DF2 too, in cells and meshes of their own, and each method has one cutoff for them and the slab. Atoms count as bonded within 1.22 times the sum of their covalent radii plus 0.1 Å, and hollows of different stacking aren't told apart. Wavenumbers are with the slab held still, so by the reduced mass the stretch of a bond to one of its atoms is too low, by up to about half where that atom is much the lighter.", "search": "The learned potential PET-MAD relaxed 112 starts, which were made by docking it at random sites. It then tried 64 changes to the lowest. Another learned potential relaxed 144 more starts. DFT relaxed 4 of the proposed structures.", "known_errors": ["Against 9 binding energies of H, O and small molecules on Ru, Rh and Ir, derived from measurements, the mean absolute error was 0.33 eV (29% of the mean size) in rev-vdW-DF2, 0.49 (43%) in r²SCAN+rVV10, 0.33 (29%) in optB88-vdW and 0.29 (25%) in RPBE. In rev-vdW-DF2, all of them were too strong. RPBE's error is mostly that of NH₃ and two alkanes, which it binds too weakly or not at all. In rev-vdW-DF2, 7 differences between them of over 0.2 eV (0.61 on average) were 25% off, and 100% had the right sign. So rev-vdW-DF2 missed our pass mark (0.2 eV and 25%, with differences under 50% off and 85% right in sign). Trends between faces are barely tested. No measured case had a halogen, a precursor or a large ligand, or was on Mo or a compound.", "No measured case had B, Si, P, a bare cluster or a C–C scission, and the error in an energy of formation grows with each atom.", "A random 75 early fragments were searched again, about three times as hard and from another seed. In rev-vdW-DF2 that found a state over 0.1 eV lower (3% of a mean formation energy) in 6 of them, by at most 0.8 eV. The larger ones among them had had about 50 to 65 starts on PET-MAD, where later ones have 112."], "first_starts_that_became_something_else_on_PET-MAD": {"2 CO*": 1}, "formation_energy_eV": {"reaction": "2 CH4(g) + 2 H2O(g) → CC(O)O* + 6 H2(g)", "rev-vdW-DF2": 3.1, "r²SCAN+rVV10": 3.39, "optB88-vdW": 3.06, "RPBE": 4.05, "range": "0.99 eV, 29% of their mean size (0.33 eV without RPBE)", "signs": "agree"}, "in_rev-vdW-DF2": {"bonded": "C to 4 Rh; O to 1 Rh", "bonds_to_the_slab_Å": {"C1–Rh(s)": [2.04, 2.08, 2.08, 2.18], "O4–Rh(s)": [2.05]}, "own_bonds_Å": {"C1–C2": 1.53, "C2–O3": 1.21, "C2–O4": 1.33}, "bader_charge_e": -0.87, "bader_charges_e": {"C1": -0.44, "C2": 1.6, "O3": -1.08, "O4": -0.95}, "work_function_eV": {"clean": 5.37, "with_it": 6.21}, "d_band_centre_of_the_bonded_atoms_when_clean_eV": -1.69, "largest_move_of_a_slab_atom_Å": 0.16, "wavenumbers_cm-1": "58 117 133 258 327 381 514 660 685 840 1034 1687", "poses_and_their_eV_above_it_on_the_structures_mesh": [["C to 4 Rh; O to 1 Rh", 0.0], ["C to 4 Rh; C to 2 Rh; O to 1 Rh (×2)", 0.21], ["C to 2 Rh; O to 2 Rh", 0.25], ["C to 4 Rh; O to 2 Rh", 0.27]], "structure_Å": "C1 0.00 0.00 0.94; C2 0.41 0.41 2.35; O3 -0.02 -0.02 3.39; O4 1.35 1.35 2.19; Rh(s) 1.44 1.44 0.14; Rh(s) 1.37 -1.29 0.06; Rh(s) -1.29 1.37 0.06; Rh(s) -1.31 -1.30 0.07"}, "run_times": ["a search for a fragment's poses with the learned potential PET-MAD (84 atoms): 651 s on 16 vCPUs (AMD EPYC).", "relaxations with a learned potential, and not DFT (84 atoms): 7 s on one shared H100.", "rev-vdW-DF2 relaxation of a slab, 5 runs (80 to 84 atoms): 67 to 261 s each on 16 vCPUs (AMD EPYC, Intel Xeon).", "rev-vdW-DF2 single point on a slab, with a search for lower electronic states, 3 runs (80 to 84 atoms): 36 to 581 s each on 16 vCPUs (AMD EPYC).", "r²SCAN+rVV10 single point on a slab, with a search for lower electronic states, 2 runs (80 to 84 atoms): 157 to 775 s each on 16 vCPUs (AMD EPYC, Intel Xeon).", "optB88-vdW single point on a slab, with a search for lower electronic states, 2 runs (80 to 84 atoms): 67 to 129 s each on 16 vCPUs (AMD EPYC, Intel Xeon).", "RPBE single point on a slab, with a search for lower electronic states, 2 runs (80 to 84 atoms): 110 to 153 s each on 16 vCPUs (Intel Xeon).", "rev-vdW-DF2 force constants of an adsorbate by finite differences in the DFT code (84 atoms): 656 s on 16 vCPUs (Intel Xeon)."]}